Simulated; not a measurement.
{"formula": "Cs5Nb2S4Br9", "space_group": "Immm", "property": "spin–orbit splittings at the band edges", "method": {"name": "r²SCAN with spin–orbit coupling", "program": "dft", "known_error": "In our tests on 11 semiconductors with no atom heavier than tellurium, r²SCAN's split-off energies were typically 5% under the measured ones (in Carrier and Wei, arXiv:cond-mat/0403409), while its gaps are usually too narrow, and its spin splittings have had only one test against measurement (Sakano et al., arXiv:1205.3005)."}, "notes": ["The bands, and so the gap, were made self-consistent with spin–orbit coupling, with no atom moved.", "The crystal has an inversion, which with time reversal keeps every level twofold, so no band's spins are split.", "Coordinates of k are in the reciprocal axes of the conventional cell.", "The remaining notes are on the crystal's structure and ground state.", "The gap in r²SCAN+rVV10 is typically 20 to 30% too narrow, by our tests."], "structure": {"cell": {"a": 7.421, "b": 10.999, "c": 16.465}, "sites": [["Cs", "2a", 0, 0, 0], ["Cs", "8l", 0, 0.2754, 0.3409], ["Nb", "4j", 0.5, 0, 0.4122], ["S", "8n", 0.2389, 0.4085, 0], ["Br", "2b", 0, 0.5, 0.5], ["Br", "8l", 0, 0.2525, 0.1282], ["Br", "8m", 0.2547, 0, 0.2914]], "relaxed_in": "r²SCAN+rVV10", "starting_structure": "a calculated one from the Materials Project"}, "values": {"r²SCAN_gap_without_the_coupling_eV": 1.99, "r²SCAN_gap_with_the_coupling_eV": 1.98, "valence_top_at": "zone-boundary point k = (0.5, 0.5, 0)", "conduction_bottom_at": "zone-boundary point k = (0.5, 0.5, 0)", "valence_spin_splitting_meV": 0, "valence_spin_splitting_coefficient_α_eV_Å": 0, "conduction_spin_splitting_meV": 0, "conduction_spin_splitting_coefficient_α_eV_Å": 0}, "ground_state": {"method": "r²SCAN+rVV10", "program": "dft", "energy_above_hull_meV_per_atom": 0, "magnetic_order": "none"}, "notes_on_the_results": {"notes": ["Without the coupling, neither edge is a threefold level that lies clear of the other bands, so no split-off energy is given."]}, "run_times": {"this_property": ["r²SCAN single point (20 atoms, 16 k-points): 12 s on 4 vCPUs (AMD EPYC).", "r²SCAN single point (20 atoms, 72 k-points): 11 s on 16 vCPUs (AMD EPYC).", "r²SCAN single point with band energies, 2 runs (20 atoms, 16 k-points): 14 s (bands at 35 k-points) and 14 s (bands at 16 k-points) on 16 vCPUs (AMD EPYC).", "r²SCAN+SOC single point with band energies (20 atoms, 16 k-points, with a search for the band edges over many further k-points): 30 s on 16 vCPUs (AMD EPYC).", "Together these used 19 vCPU-minutes."]}}